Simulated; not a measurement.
{"formula": "SrSn(SO4)2", "space_group": "P-3", "property": "effective masses", "method": {"name": "r²SCAN without spin–orbit coupling or phonons, as the bare bands' conductivity masses, averaged over each edge's carriers at 300 K", "program": "The DFT code and BoltzTraP2 26.3.1", "known_error": "In our tests against HSE06 with spin–orbit coupling, r²SCAN's mean masses were 8% off for the electrons of 12 semiconductors and 13% off for the holes of nine, which were mostly too light."}, "notes": ["A carrier's mass is the harmonic mean over directions.", "The distance to the next band is the least at one k-point, among the states within 0.1 eV of the edge.", "Spin–orbit coupling on its heavy atoms can change the masses markedly.", "Coordinates of k are in the reciprocal axes of the conventional cell.", "The remaining notes are on the crystal's structure and ground state.", "The gap in r²SCAN is typically 20 to 30% too narrow, by our tests."], "structure": {"cell": {"a": 5.243, "c": 7.817}, "sites": [["Sr", "1a", 0, 0, 0], ["Sn", "1b", 0, 0, 0.5], ["S", "2d", "1/3", "2/3", 0.2033], ["O", "2d", "1/3", "2/3", 0.0151], ["O", "6g", 0.1398, 0.3615, 0.2661]], "relaxed_in": "r²SCAN", "starting_structure": "a calculated one from the Alexandria database"}, "values": {"electron_mass_mₑ": 1.8, "electron_masses_by_direction_mₑ": {"in the ab plane": 1.2, "along c": 25}, "electron_density_of_states_mass_mₑ": 6.8, "effective_density_of_conduction_states_at_300_K_per_cm3": 4.4e+20, "conduction_bottom_at": "M", "distance_to_the_next_conduction_band_eV": 0.78, "hole_mass_mₑ": 2.6, "hole_masses_by_direction_mₑ": {"in the ab plane": 2.2, "along c": 4.1}, "hole_density_of_states_mass_mₑ": 3.6, "effective_density_of_valence_states_at_300_K_per_cm3": 1.7e+20, "valence_top_at": "near k = (0.33, 0.33, 0.49)", "distance_to_the_next_valence_band_eV": 0.96}, "ground_state": {"method": "r²SCAN", "program": "dft", "energy_above_hull_meV_per_atom": 105, "magnetic_order": "none"}, "run_times": {"this_property": ["r²SCAN single point with band energies, 3 runs (12 atoms, 48 k-points): from 8 s (bands at 1 k-point) to 15 s (bands at 68 k-points) on 4 vCPUs (AMD EPYC), summing to 36 s.", "r²SCAN single point with band energies, 3 runs (12 atoms, 48 k-points): from 11 s (bands at 287 k-points) to 16 s (bands at 320 k-points) on 16 vCPUs (AMD EPYC), summing to 40 s.", "BoltzTraP2, band interpolation and Boltzmann transport (12 atoms, 3 bands, 379 irreducible k-points): 10 s on 4 vCPUs (AMD EPYC).", "Together these used 14 vCPU-minutes."]}}